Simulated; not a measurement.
{"formula": "Ba5OSe4", "space_group": "I4", "property": "band gap under pressure", "method": {"name": "r²SCAN+rVV10, from cells of slightly less and more volume with the shape and atoms relaxed, at 0 K", "program": "dft", "known_error": "In our tests of r²SCAN on nine mostly stiff crystals without moments, the gap's dE/d ln V was on average 1.0 eV from the measured one and its dE/dP 7 meV per GPa, though a soft crystal's error per GPa can be many times that."}, "notes": ["The remaining notes are on the crystal's structure and ground state.", "The gap in r²SCAN+rVV10 is typically 20 to 30% too narrow, by our tests."], "structure": {"cell": {"a": 10.071, "c": 6.557}, "sites": [["Ba", "2a", 0, 0, 0], ["Ba", "8c", 0.0894, 0.2741, 0.4414], ["O", "2a", 0, 0, 0.3828], ["Se", "8c", 0.093, 0.3008, 0.9374]], "relaxed_in": "r²SCAN+rVV10", "starting_structure": "a calculated one from the Alexandria database"}, "values": {"gap_slope_with_pressure_meV_per_GPa": -32.9, "gap_slope_with_log_volume_eV": 1.29, "least_direct_gap_slope_with_log_volume_eV": 1.28, "hydrostatic_bulk_modulus_GPa": 39.3}, "ground_state": {"method": "r²SCAN+rVV10", "program": "dft", "energy_above_hull_meV_per_atom": 85, "band_gap_eV": 2.39, "magnetic_order": "none"}, "notes_on_the_results": {"notes": ["With 2% less and more volume (steps of 0.02 in ln V), and the shape and atoms relaxed, the pressure changes by +0.82 and −0.75 GPa, which is a bulk modulus of 39.3 GPa. Each 1% of volume changes a by 0.32% and c by 0.36%.", "The r²SCAN+rVV10 gap changes by −26 meV when squeezed and by +25 meV when stretched, so dE/d ln V is 1.29 eV and dE/dP is −32.9 meV per GPa.", "The least direct gap changes by −26 meV when squeezed and by +25 meV when stretched, so its dE/d ln V is 1.28 eV and its dE/dP is −32.5 meV per GPa."]}, "run_times": {"this_property": ["r²SCAN+rVV10 relaxation in a fixed cell, 5 runs (10 atoms, 108 k-points): from 6 s (1 step) to 14 s (4 steps) on 16 vCPUs (AMD EPYC), summing to 54 s.", "r²SCAN+rVV10 single point with band energies, 3 runs (10 atoms, 32 k-points): from 17 s (bands at 18 k-points) to 24 s (bands at 38 k-points) on 4 vCPUs (AMD EPYC), summing to 59 s.", "Together these used 18 vCPU-minutes."]}}